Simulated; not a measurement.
{"formula": "Y3NiIn3Sn2", "space_group": "P-62m", "property": "relaxed structure and formation energy", "method": {"name": "r²SCAN", "program": "dft", "known_error": "On magnetic metals in our tests, it missed measured formation enthalpies by 0.08 eV per atom and volumes by 2% on average. Its competing phases and elements may have used any of our builds. Put on one zero, their energies agreed within 0.13 meV per atom in nine of ten, but about one magnetic run in fifty ended in another state."}, "notes": ["A learned potential took the relaxation's first steps, and DFT finished it. No distortion of lower symmetry was looked for, except any that an order of spins or orbitals brings, so the crystal may be unstable against one.", "The values with spin–orbit coupling rest on a further run, with no atom moved and the spins started along c. All the others leave it out.", "The hull is built from a list of measured and predicted phases of these elements, in the same method. Most of those were relaxed by a learned potential and then loosely by DFT, which in a few left the potential's cell as it was.", "In our tests the cohesive energies of 22 transition metals missed by 0.4 eV per atom on average, and a compound carries its elements' errors in proportion.", "The states at the Fermi level are averaged over about 0.1 eV.", "Our list of phases has no other structure of this formula, so none was compared.", "r²SCAN puts grey tin, the reference for Sn, about 0.1 eV per atom too far below white tin, the metal (against the real difference in Mehl et al., arXiv:2010.07168). So a metal's formation energy can be about 0.1 eV too high for each Sn atom, as our fit to measured intermetallics also finds, with a wide scatter. That changes its energy above the hull only where elemental Sn is a competing phase."], "caution": "Some of these results are doubtful; see the notes after them.", "structure": {"cell": {"a": 7.567, "c": 4.323}, "sites": [["Y", "3f", 0.3842, 0, 0], ["Ni", "1a", 0, 0, 0], ["In", "3g", 0.7694, 0, 0.5], ["Sn", "2d", "1/3", "2/3", 0.5]], "relaxed_in": "r²SCAN", "before_relaxation": {"source": "a calculated one from the Alexandria database", "space_group": "P-62m", "cell": {"a": 7.615, "c": 4.342}, "sites": [["Y", "3f", 0.3862, 0, 0], ["Ni", "1a", 0, 0, 0], ["In", "3g", 0.7682, 0, 0.5], ["Sn", "2d", "1/3", "2/3", 0.5]]}}, "values": {"formation_energy_eV_per_atom": -0.64, "energy_above_hull_meV_per_atom": 20, "cohesive_energy_eV_per_atom": 4.05, "band_gap_eV": 0.0, "states_at_fermi_level_per_eV_per_atom": 0.46, "unenhanced_sommerfeld_coefficient_mJ_per_K2_per_mol_of_atoms": 1.07, "density_g_per_cm3": 7.03, "volume_Å3_per_atom": 23.82, "magnetic_order": "antiferromagnetic", "kind_of_order_is_decided_in_this_method": true, "net_moment_μB_per_formula_unit": 0.0, "formation_energy_with_spin_orbit_eV_per_atom": -0.644, "band_gap_with_spin_orbit_eV": 0.0, "states_at_fermi_level_with_spin_orbit_per_eV_per_atom": 0.46, "dimensions_of_bonding": 3, "is_polar": false, "nearest_neighbours_Å": {"Ni–In": 2.78, "Y–Ni": 2.91, "In–Sn": 2.99}, "neighbours": {"Y": "1 Ni at 2.91 Å, 4 Sn at 3.20 Å and 6 In (4 at 3.33 and 2 at 3.63 Å)", "Ni": "6 In at 2.78 Å and 3 Y at 2.91 Å", "In": "2 Ni at 2.78 Å, 2 Sn at 2.99 Å, 2 In at 3.02 Å and 6 Y (4 at 3.33 and 2 at 3.63 Å) [distorted cuboctahedron]", "Sn": "3 In at 2.99 Å and 6 Y at 3.20 Å"}, "lowest_mixture_of_other_formulas": [{"formula": "YIn3", "space_group": "Pm-3m", "share_of_atoms": 0.444, "formation_energy_eV_per_atom": -0.528, "structure_is_from": "the Materials Project"}, {"formula": "YNiSn", "space_group": "Pnma", "share_of_atoms": 0.333, "formation_energy_eV_per_atom": -0.708, "structure_is_from": "the Materials Project"}, {"formula": "YSn", "space_group": "Cmcm", "share_of_atoms": 0.222, "formation_energy_eV_per_atom": -0.853, "structure_is_by_analogy": true}], "energy_above_that_mixture_meV_per_atom": 20}, "notes_on_the_results": {"notes": ["The formation energy is relative to hcp Y (ferromagnetic in r²SCAN, unlike the real metal; the moments lower that metal by about 40 meV per Y atom), ferromagnetic fcc Ni, tetragonal In and grey Sn.", "DFT often gives a metal weak moments that the real one lacks, so this one's may not be real."]}, "run_times": {"relaxation_and_ground_state": ["The learned potential PET-OMat, first guess at the structure, which DFT may not use (9 atoms): 11 s on 4 vCPUs (AMD EPYC).", "r²SCAN single point, 11 runs: from 14 s (9 atoms, 200 k-points, light settings) to 1.9 min (18 atoms, 100 k-points, spin-polarised, light settings) on 4 vCPUs (AMD EPYC), summing to 10 min.", "r²SCAN single point, 3 runs (18 atoms, spin-polarised): from 31 s (180 k-points, light settings) to 49 s (288 k-points) on 16 vCPUs (AMD EPYC), summing to 1.9 min.", "r²SCAN relaxation, 2 runs (9 atoms, 225 k-points, spin-polarised, 5 steps): 15 to 23 s each on 16 vCPUs (AMD EPYC).", "r²SCAN single point with band energies (18 atoms, 288 k-points, bands at 117 k-points, spin-polarised): 92 s on 16 vCPUs (AMD EPYC).", "r²SCAN single point with density of states (18 atoms, 48 k-points, 384-point k-mesh for the density of states, spin-polarised): 44 s on 16 vCPUs (AMD EPYC).", "r²SCAN+SOC single point with density of states (18 atoms, 48 k-points, 384-point k-mesh for the density of states): 2.0 min on 16 vCPUs (AMD EPYC).", "Together these used 2.5 vCPU-hours."]}}